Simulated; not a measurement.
{"formula": "Y2Au3GaAl4", "space_group": "P-4m2", "property": "electron–phonon coupling and superconductivity", "method": {"name": "Harmonic phonons and their coupling to the electrons by linear response in PBEsol, with spin–orbit coupling, and then the isotropic Eliashberg equations, with an assumed μ* of 0.13, the conventional value (arXiv:cond-mat/9604124), which we take at the phonons' root mean square energy", "program": "dft", "known_error": "In our tests on 11 heavy superconductors it gave 0.4 to 3.4 times the measured transition temperatures, and typically 0.8 times."}, "notes": ["The mesh of phonons stands for a supercell 12 Å wide. The electrons' smearing of 0.4 eV, with which the phonons were calculated, can hide a weak charge-density wave. For the sums over the Fermi surface, the phonons and their coupling were interpolated onto a much denser mesh.", "Our own script gets the gap at 0 K, which is Δ and not 2Δ, from the isotropic transition by Mitrović's fit, the coherence length from that gap, and the penetration depth from λ and the plasma energy, as means over directions for a crystal without defects.", "It's in PBEsol since we don't run r²SCAN's linear response with spin–orbit coupling."], "caution": "Some of these results are doubtful; see the notes after them.", "structure": {"cell": {"a": 4.246, "c": 10.697}, "sites": [["Y", "2g", 0, 0.5, 0.2467], ["Au", "1a", 0, 0, 0], ["Au", "2g", 0, 0.5, 0.6346], ["Ga", "1b", 0.5, 0.5, 0], ["Al", "1c", 0.5, 0.5, 0.5], ["Al", "1d", 0, 0, 0.5], ["Al", "2g", 0, 0.5, 0.8628]], "relaxed_in": "r²SCAN", "starting_structure": "a calculated one from the Alexandria database"}, "values": {"electron_phonon_coupling_lambda": 0.42, "lambda_by_the_element_that_moves": {"Y": 0.1, "Au": 0.19, "Ga": 0.05, "Al": 0.09}, "three_lowest_branches_share_of_lambda_percent": 28, "most_strongly_coupled_share_of_the_zone_that_gives_half_of_lambda_percent": 40, "superconducting_temperature_K": 0.29, "superconducting_temperature_at_other_mu_star_K": {"0.10": 0.62, "0.16": 0.12}, "superconducting_temperature_anisotropic_K": 0.32, "superconducting_temperature_by_mcmillans_formula_K": 0.36, "superconducting_temperature_by_allen_and_dynes_formula_K": 0.37, "superconducting_gap_meV": 0.045, "london_penetration_depth_nm": 50, "coherence_length_nm": 2200, "sommerfeld_coefficient_with_phonon_enhancement_mJ_per_K2_per_mol_of_formula_units": 13, "states_of_both_spins_at_fermi_level_per_eV_per_atom": 0.37, "plasma_energy_eV": 4.7, "root_mean_square_fermi_speed_1e6_m_per_s": 0.66, "coupling_weighted_logarithmic_mean_phonon_energy_meV": 11, "coupling_weighted_root_mean_square_phonon_energy_meV": 18, "lambda_times_mean_square_phonon_energy_meV2": 130, "phonon_energy_below_which_half_of_lambda_lies_meV": 11, "highest_phonon_energy_meV": 46}, "ground_state": {"method": "r²SCAN", "program": "dft", "energy_above_hull_meV_per_atom": 3, "magnetic_order": "none"}, "notes_on_the_results": {"notes": ["The values aren't for the structure given, but for the one to which it relaxes again in PBEsol without spin–orbit coupling, where its volume is 1.5% smaller.", "The anisotropic transition temperature is from equations that let the gap vary over the Fermi surface, and follow the density of states away from the Fermi level. At a quarter of that temperature, the middle 90% of the states at the Fermi level have gaps of 0.040 to 0.055 meV, a spread of 32% of their mean. With a transition under 1 K, that spread is unsure, and isn't among the values.", "With an eighth of the points on the mesh for the Fermi surface, λ comes out within 1%, and the transition within 0.1 K. The full mesh's density of states is within 3% of the converged one. The phonons' own mesh wasn't refined. At q = (0, 0, 0.5), q = (0.5, 0, 0.5) and q = (0.5, 0.5, 0.5) in the reciprocal axes of the cell that is given, where a distortion would double the primitive cell, the phonons are merely interpolated, so an instability there could be missed."]}, "run_times": {"this_property": ["PBEsol single point, 2 runs (10 atoms): 11 s (64 k-points) and 25 s (432 k-points) on 4 vCPUs (Intel Xeon).", "PBEsol relaxation (10 atoms, 196 k-points, 6 steps): 24 s on 4 vCPUs (Intel Xeon).", "PBEsol+SOC DFPT electron–phonon coupling with its ground state, Boltzmann resistivity and Eliashberg equations (10 atoms, 216 k-points, 8-point q-mesh, 4,096-point fine k- and q-mesh): 2.0 h on 60 vCPUs (Intel Xeon).", "Together these used 121 vCPU-hours."]}}